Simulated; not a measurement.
{"molecule": "ReO(NH2)", "what": "The cross section and rate for the ionisation of amidooxorhenium by electrons, with its polarisability, in the gas", "formula": "H2NORe", "ligands": {"NH2": "amido"}, "about": "Each species is calculated as one molecule in vacuum, in its lowest form found. Molecules are chosen to fill series, and some have never been made.", "series": ["The ions of MO(NH2), in the gas", "The ions of Re(O)X, in the gas", "The ions of ReOₙ(NH2), in the gas"], "method": {"structure": "The lowest form found of the neutral, a triplet, from starts that the learned potential OrbMol-v2 proposed. It was relaxed in ωB97X-D3(BJ), in PySCF.", "cross_section": "The binary-encounter-Bethe (BEB) model of Kim and Rudd (Phys. Rev. A 50, 3954), a formula with no fitted constant, on the binding and kinetic energies of Hartree–Fock orbitals from PySCF 2.15.1. Those are in def2-TZVP. The level with the largest share (81%) of the orbital that ωB97X-D3(BJ)'s ion lacks is moved to ωB97M-V's vertical ionisation energy, as is any that lies above that, and the others keep Hartree–Fock's energies, which are often too deep. The rates depend strongly on those levels, so they're rougher than the peak. It's the total over all the ions that a collision gives, but leaves out excitation followed by autoionisation. Orbitals of like energies are listed together. Atoms beyond Ne have that basis uncontracted, and SBKJC core potentials, after Huo and Kim (Chem. Phys. Lett. 319, 576). Ionisation from those cores is left out.", "on_G₀W₀'s_levels": "The same sum, on ωB97X-D3(BJ)'s orbitals in that basis, with their binding energies from PySCF's G₀W₀ (density-fitted, by analytic continuation), and with no level moved. Each estimates a band of the photoelectron spectrum, without spin–orbit coupling, though beyond about 20 eV a real band often breaks up into satellites. Levels that DFT puts deeper than 40 eV only keep DFT's energies, and are marked so. A level's make-up is Löwdin's, in the free atoms' orbitals. Each spin has levels of its own, which only roughly stand for the ion's multiplets.", "dipole_and_polarisability": "ωB97M-V without its VV10 term, in PySCF, with all electrons in x2c-TZVPPall and diffuse functions. The polarisability is the electronic part alone, from the dipole in small static fields."}, "checks_against_measurements": ["On 1 measured peak cross section of a transition metal's compound, BEB on Hartree–Fock's levels is off by 0.30 Å² (2.0%), but that is too few to judge. BEB on G₀W₀'s levels is off by 9.7%.", "The rates, and the cross sections away from the peak, aren't checked.", "On 23 measured first photoelectron bands of transition metals' compounds (mostly closed shells), G₀W₀ is off by a mean of 0.25 eV (2.6%) and at most 0.7 eV, which passes the limit of 5% that was set beforehand. Their deeper levels aren't checked.", "On 16 measured polarisabilities (of hydrides, halides, three metallocenes and OsO4), ωB97M-V is off by a mean of 0.31 Å³ (3.6%), which passes the limit of 6% that was set beforehand, as do its trends. It had no case like this one, so this counts as unchecked."], "vertical_ionisation_energy_eV": {"ωB97M-V": 8.12, "PBE0-D3(BJ)": 7.88, "r²SCAN-D4": 7.81, "B2GP-PLYP-D3(BJ)": 7.9, "CCSD(T)": 7.92}, "Hartree–Fock_orbitals_[binding_eV,kinetic_eV,electrons]": [[8.7, 40.2, 1, "moved to the ionisation energy"], [9.2, 30.1, 1], [10.3, 47.8, 1], [10.8, 50.8, 1], [12.2, 40.6, 1], [13.0, 43.1, 1], [13.9, 57.1, 1], [14.0, 50.4, 2], [14.5, 54.6, 1], [14.8, 62.0, 1], [15.3, 64.7, 1], [17.2, 45.6, 2], [18.9, 36.5, 2], [31.2, 52.5, 2], [33.4, 79.2, 1], [34.2, 82.2, 1], [57.0, 54.2, 2], [59.7, 52.9, 2], [61.2, 52.6, 2], [100.8, 39.9, 1], [103.0, 39.4, 1], [423.9, 601.9, 2], [559.8, 794.6, 2]], "BEB_cross_section_Å²": {"10 eV": 0.244, "12 eV": 0.732, "15 eV": 1.69, "20 eV": 3.55, "30 eV": 6.18, "50 eV": 8.34, "70 eV": 8.87, "100 eV": 8.77, "200 eV": 7.19, "500 eV": 4.36, "1000 eV": 2.68}, "its_peak": {"eV": 79, "Å²": 8.91}, "BEB_rate_coefficient_for_Maxwellian_electrons_m³_per_s": {"kT = 2 eV": {"value": 3.8e-16, "with_the_methods'_highest_and_lowest_ionisation_energies": [3.8e-16, 4.2e-16]}, "kT = 3 eV": {"value": 2.5e-15, "with_the_methods'_highest_and_lowest_ionisation_energies": [2.5e-15, 2.6e-15]}, "kT = 5 eV": {"value": 1.4e-14, "with_the_methods'_highest_and_lowest_ionisation_energies": [1.4e-14, 1.4e-14]}, "kT = 10 eV": {"value": 6.5e-14, "with_the_methods'_highest_and_lowest_ionisation_energies": [6.5e-14, 6.6e-14]}}, "on_G₀W₀'s_levels": {"G₀W₀_levels_[binding_eV,kinetic_eV,electrons,make-up]": [[7.5, 31.0, 1, "47% Re 6s, 46% Re 5d"], [8.6, 30.7, 1, "53% Re 6s, 33% Re 5d"], [8.9, 50.3, 1, "66% Re 5d, 22% N 2p"], [9.2, 51.6, 1, "81% Re 5d"], [11.2, 42.7, 1, "77% N 2p"], [11.7, 43.7, 1, "57% N 2p, 33% Re 5d"], [12.5, 56.6, 1, "68% O 2p"], [13.1, 53.7, 2, "60% O 2p, 24% Re 5d"], [13.4, 52.5, 1, "58% O 2p, 34% Re 5d"], [13.6, 65.2, 2, "66% O 2p, 22% Re 5d"], [15.7, 46.5, 2, "54% N 2p, 22% Re 5d"], [17.8, 37.1, 2, "64% N 2p, 28% H 1s"], [27.2, 54.0, 2, "60% N 2s, 28% H 1s"], [28.6, 81.7, 2, "78% O 2s"], [52.3, 54.2, 2, "100% Re 5p", "DFT's"], [54.3, 53.2, 4, "97% Re 5p", "DFT's"], [91.8, 40.4, 2, "98% Re 5s", "DFT's"], [393.0, 601.4, 2, "100% N 1s", "DFT's"], [523.8, 793.9, 2, "100% O 1s", "DFT's"]], "BEB_cross_section_Å²": {"8 eV": 0.0661, "10 eV": 0.586, "12 eV": 1.32, "15 eV": 2.68, "20 eV": 4.91, "30 eV": 7.77, "50 eV": 10.0, "70 eV": 10.5, "100 eV": 10.2, "200 eV": 8.24, "500 eV": 4.93, "1000 eV": 3.01}, "its_peak": {"eV": 74, "Å²": 10.5}, "BEB_rate_coefficient_for_Maxwellian_electrons_m³_per_s": {"kT = 2 eV": 7e-16, "kT = 3 eV": 4e-15, "kT = 5 eV": 2e-14, "kT = 10 eV": 8.5e-14}, "agreement": "Its first level, at 7.50 eV, is 7% below ωB97M-V's vertical ionisation energy without its spin–orbit shift. Its peak is 18% above that on Hartree–Fock's levels, and its rate at kT = 3 eV is 63% above theirs."}, "in_ωB97M-V": {"dipole_moment_D": 3.85, "mean_polarisability_Å³": 9.23}, "atoms_in_ωB97X-D3(BJ)_Å": "Re 0.000 0.000 0.000; O -0.405 -0.755 -1.433; N -1.049 0.793 1.371; H -2.051 0.882 1.442; H -0.586 1.205 2.175", "run_times": ["ωB97X-D3(BJ) relaxations of a neutral species, with its vibrations, and its single points in four functionals and with spin–orbit coupling, and its ions at that structure, its Hartree–Fock orbitals and its dipole in small fields, in PySCF (5 atoms): 1,192 s on 4 vCPUs (AMD EPYC).", "ωB97X-D3(BJ) single points of a neutral and its cation, with the neutral's Hartree–Fock orbitals and G0W0 levels, in PySCF (5 atoms): 28 s on 4 vCPUs (AMD EPYC)."]}